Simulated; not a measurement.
{"formula": "CuCrTe4", "space_group": "C2/m", "property": "electric field gradients and quadrupole couplings", "method": {"name": "r²SCAN+rVV10", "program": "dft", "known_error": "In our tests on 74 crystals, none a known magnet or with a U, 83 quadrupole couplings lay typically 10% from the measured ones, but small ones can be far off, and in four salts with nearly degenerate d orbitals Fe's Mössbauer splittings were mostly 1.6 to 3 times too large."}, "notes": ["The gradients are for atoms at rest. Vzz is the tensor's principal value of largest size. A coupling is the size of eQVzz/h, for the isotope's tabulated quadrupole moment Q (Stone, IAEA, INDC(NDS)-0833, 2021). A site's number counts its element's sites in the structure's order.", "Spin–orbit coupling is left out, which can move the gradients at and beside Te. In our tests it moved some heavy elements' by next to nothing, and Bi's in Bi₂Se₃ by over half.", "The gradients are those of the magnetic state, whose order, uneven filling of the orbitals or slight distortion can give a site a gradient or an asymmetry that the structure's symmetry forbids. Where it makes a site's atoms differ, the largest is given. An NQR line leaves out the hyperfine field of that order, which would split it.", "The remaining notes are on the crystal's structure and ground state.", "r²SCAN+rVV10 can give a metal moments that are too large, or that the real one lacks, and can choose the wrong order."], "caution": "Some of these results are doubtful; see the notes after them.", "values": {"sites": {"Cu": {"Vzz_1e21_V_per_m2": -4.47, "asymmetry": 0.1, "Vzz_axis": "towards a neighbouring Te", "isotope": "63Cu", "quadrupole_coupling_size_MHz": 23.8, "highest_NQR_line_MHz": 11.9}, "Cr": {"Vzz_1e21_V_per_m2": 1.43, "asymmetry": 0.15, "isotope": "53Cr", "quadrupole_coupling_size_MHz": 5.18, "highest_NQR_line_MHz": 2.6}, "Te1": {"Vzz_1e21_V_per_m2": 13.5, "asymmetry": 0.19}, "Te2": {"Vzz_1e21_V_per_m2": -48.0, "asymmetry": 0.27}}}, "structure": {"cell": {"a": 12.622, "b": 3.995, "c": 7.118, "beta": 121.53}, "sites": [["Cu", "2a", 0, 0, 0], ["Cr", "2d", 0, 0.5, 0.5], ["Te", "4i", 0.1152, 0, 0.4137], ["Te", "4i", 0.3526, 0, 0.0557]], "relaxed_in": "r²SCAN+rVV10", "starting_structure": "a calculated one from the Alexandria database"}, "ground_state": {"method": "r²SCAN+rVV10", "program": "dft", "energy_above_hull_meV_per_atom": 54, "magnetic_order": "antiferromagnetic"}, "notes_on_the_results": {"notes": ["By Löwdin's projections, Cu's d orbitals hold 9.71 electrons, and dxy + dx²−y² − (dxz + dyz)/2 − dz² is +0.10, with z along the axis of Vzz. These counts move charge from anions to cations, so they compare only between sites with like neighbours, and to about 0.03 electron. A positive imbalance makes Vzz more positive, but uneven p orbitals, which aren't counted, often outweigh it.", "At Cr, Te1 and Te2, a coarser mesh of k-points may change the gradient by up to a quarter, or by 0.04 × 10²¹ V/m² where it is small.", "The remaining notes are on the crystal's structure and ground state.", "Another structure of this formula, one built by analogy with a form of AuCrTe₄, in space group P2/m, lies 29 meV per atom below the crystal."]}, "run_times": {"this_property": ["r²SCAN+rVV10 single point with electric field gradients, 2 runs (12 atoms, spin-polarised): 52 s (320 k-points) and 1.7 min (735 k-points) on 16 vCPUs (Intel Xeon).", "r²SCAN+rVV10 single point (12 atoms, 320 k-points, spin-polarised): 79 s on 16 vCPUs (Intel Xeon).", "Together these used 62 vCPU-minutes."]}}